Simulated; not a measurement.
{"formula": "MnInTeO6", "space_group": "Pc", "property": "electric field gradients and quadrupole couplings", "method": {"name": "r²SCAN+U (U = 1.7 eV on Mn)", "program": "dft", "known_error": "In our tests on 74 crystals, none a known magnet or with a U, 83 quadrupole couplings lay typically 10% from the measured ones, but small ones can be far off, and in four salts with nearly degenerate d orbitals Fe's Mössbauer splittings were mostly 1.6 to 3 times too large."}, "notes": ["The gradients are for atoms at rest. Vzz is the tensor's principal value of largest size. A coupling is the size of eQVzz/h, for the isotope's tabulated quadrupole moment Q (Stone, IAEA, INDC(NDS)-0833, 2021). A site's number counts its element's sites in the structure's order.", "Spin–orbit coupling is left out, which can move the gradients at and beside In and Te. In our tests it moved some heavy elements' by next to nothing, and Bi's in Bi₂Se₃ by over half.", "The gradients are those of the magnetic state, whose order, uneven filling of the orbitals or slight distortion can give a site a gradient or an asymmetry that the structure's symmetry forbids. Where it makes a site's atoms differ, the largest is given. An NQR line leaves out the hyperfine field of that order, which would split it.", "The remaining notes are on the crystal's structure and ground state.", "In our tests on oxides, the gap in r²SCAN with a U missed measured ones by 0.5 eV on average, and was about as often too wide as too narrow.", "r²SCAN+U can choose the wrong magnetic order, or give one to a crystal that really has none.", "With a U, an order of the d orbitals can distort a crystal far more than it really does."], "caution": "Some of these results are doubtful; see the notes after them.", "structure": {"cell": {"a": 4.721, "b": 4.724, "c": 10.329, "beta": 115.04}, "sites": [["Mn", "2a", 0, 0.2396, 0], ["In", "2a", 0.3366, 0.2671, 0.3326], ["Te", "2a", 0.6701, 0.2392, 0.666], ["O", "2a", 0.016, 0.4121, 0.8322], ["O", "2a", 0.3342, 0.0458, 0.5136], ["O", "2a", 0.3824, 0.4753, 0.1626], ["O", "2a", 0.6484, 0.0468, 0.8238], ["O", "2a", 0.7286, 0.4389, 0.5169], ["O", "2a", 0.9615, 0.0546, 0.1574]], "relaxed_in": "r²SCAN+U (U = 1.7 eV on Mn)", "starting_structure": "a calculated one from the Alexandria database"}, "values": {"sites": {"Mn": {"Vzz_1e21_V_per_m2": 7.24, "asymmetry": 0.22, "isotope": "55Mn", "quadrupole_coupling_size_MHz": 57.8, "highest_NQR_line_MHz": 17.2}, "In": {"Vzz_1e21_V_per_m2": 6.28, "asymmetry": 0.6, "Vzz_axis": "at 69° to its shortest bond (to O)", "isotope": "115In", "quadrupole_coupling_size_MHz": 117, "highest_NQR_line_MHz": 19.0}, "Te": {"Vzz_1e21_V_per_m2": -5.86, "asymmetry": 0.39}, "O1": {"Vzz_1e21_V_per_m2": -11.4, "asymmetry": 0.73, "isotope": "17O", "quadrupole_coupling_size_MHz": 7.05, "highest_NQR_line_MHz": 1.95}, "O2": {"Vzz_1e21_V_per_m2": -11.7, "asymmetry": 0.97, "isotope": "17O", "quadrupole_coupling_size_MHz": 7.26, "highest_NQR_line_MHz": 1.93}, "O3": {"Vzz_1e21_V_per_m2": 12.7, "asymmetry": 0.69, "isotope": "17O", "quadrupole_coupling_size_MHz": 7.87, "highest_NQR_line_MHz": 2.19}, "O4": {"Vzz_1e21_V_per_m2": 11.4, "asymmetry": 0.76, "isotope": "17O", "quadrupole_coupling_size_MHz": 7.05, "highest_NQR_line_MHz": 1.94}, "O5": {"Vzz_1e21_V_per_m2": 12.4, "asymmetry": 0.94, "isotope": "17O", "quadrupole_coupling_size_MHz": 7.68, "highest_NQR_line_MHz": 2.05}, "O6": {"Vzz_1e21_V_per_m2": -12.1, "asymmetry": 0.92, "isotope": "17O", "quadrupole_coupling_size_MHz": 7.5, "highest_NQR_line_MHz": 2.01}}}, "ground_state": {"method": "r²SCAN+U", "program": "dft", "energy_above_hull_meV_per_atom": 36, "magnetic_order": "antiferromagnetic", "kind_of_order_is_decided_in_this_method": false}, "notes_on_the_results": {"notes": ["By Löwdin's projections, In's p orbital along the axis of Vzz holds 0.38 electrons, and the two across it 0.41 each on average. These counts move charge from anions to cations, so they compare only between sites with like neighbours, and to about 0.03 electron. In our tests an imbalance of under 0.2 electron followed the gradient poorly.", "Where the asymmetry is near 1, Vzz's sign and axis say little.", "The remaining notes are on the crystal's structure and ground state.", "The crystal's relaxation began in space group P4_2nm with 18 atoms in the primitive cell, and didn't keep that symmetry.", "The magnetic order is undecided, since the lowest states are too close to rank with confidence.", "The gap depends on the order: in r²SCAN+U and on the same k-points, another state, with a net moment of 4.0 μB per formula unit, has a gap that is 0.05 eV narrower.", "The electrons with a U may settle in several states, and this is the lowest that a search found in this cell."]}, "run_times": {"this_property": ["r²SCAN+U single point with electric field gradients (36 atoms, 90 k-points, spin-polarised): 2.4 min on 16 vCPUs (AMD EPYC).", "r²SCAN+U single point (36 atoms, 90 k-points, spin-polarised): 3.3 min on 16 vCPUs (AMD EPYC).", "Together these used 91 vCPU-minutes."]}}